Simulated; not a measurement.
{"formula": "BiGaCr2S6", "space_group": "P2_1/m", "property": "refractive index and optical absorption", "method": {"name": "r²SCAN by independent particles, moved to HSE06's gap, without excitons, local fields, phonons or spin–orbit coupling", "program": "dft", "known_error": "We have no test on magnets, and in our tests on 54 other crystals with direct gaps over 1.2 eV, it missed the refractive index measured below the gap by 3% on average."}, "notes": ["In a magnet one shift for all transitions is crude, and those within an ion's own shell, which colour many such crystals, are missing. If p, d or f levels of Bi form a band edge, spin–orbit coupling mixes them, which can brighten a weak or forbidden transition, though not one that parity forbids.", "HSE06 can open a false gap in a magnetic chalcogenide, pnictide or intermetallic compound of V, Cr, Fe, Co or Ni that is really a metal, or make a real gap far too wide: in one of our tests three times the measured one.", "The onsets share the error of HSE06's gap. In our tests on 44 magnetic insulators of 3d metals, HSE06 missed the measured gap, mostly an edge of absorption, by 0.7 eV on average, and was usually too wide.", "The remaining notes are on the crystal's structure and ground state.", "With spin–orbit coupling a gap in r²SCAN is usually too narrow, so it needn't be nearer the real one than the gap without.", "r²SCAN can choose the wrong magnetic order, or give one to a crystal that really has none."], "caution": "Some of these results are doubtful; see the notes after them.", "structure": {"cell": {"a": 10.769, "b": 3.654, "c": 11.616, "beta": 115.67}, "sites": [["Bi", "2e", 0.0894, 0.25, 0.3681], ["Ga", "2e", 0.6587, 0.25, 0.9042], ["Cr", "2e", 0.244, 0.25, 0.764], ["Cr", "2e", 0.4569, 0.25, 0.3583], ["S", "2e", 0.0412, 0.25, 0.8035], ["S", "2e", 0.249, 0.25, 0.1498], ["S", "2e", 0.4499, 0.25, 0.7216], ["S", "2e", 0.6396, 0.25, 0.5684], ["S", "2e", 0.649, 0.25, 0.0928], ["S", "2e", 0.8549, 0.25, 0.3911]], "relaxed_in": "r²SCAN", "starting_structure": "a calculated one from the Open Quantum Materials Database"}, "values": {"refractive_index_at_long_wavelengths": 2.91, "electronic_permittivity": 8.48, "refractive_index_at_589_nm": 3.37, "refractive_index_at_589_nm_by_polarisation": {"nearly perpendicular to the ab plane": 3.29, "at 3° from a": 3.35, "along b": 3.47}, "birefringence_at_long_wavelengths": 0.144, "birefringence_at_589_nm": 0.185, "abbe_number": null, "onset_of_direct_absorption_at_1_per_μm_eV": 2.21, "onset_above_band_gap_eV": 0.31, "onset_of_direct_absorption_at_10_per_μm_eV": 2.53, "direct_absorption_at_589_nm_per_μm": 0, "efficiency_of_an_ideal_solar_cell_0.5_μm_thick_by_direct_absorption_percent": 15.8}, "ground_state": {"method": "r²SCAN", "program": "dft", "energy_above_hull_meV_per_atom": 4, "magnetic_order": "antiferromagnetic"}, "notes_on_the_results": {"notes": ["Every transition is moved up by 0.53 eV, which makes the least direct gap 2.13 eV, as in HSE06. The band gap in HSE06 is 1.90 eV, and without phonons nothing is absorbed between the two.", "The transition across r²SCAN's least direct gap is weak: its Kane energy 2|p|²/m is 0.06 eV, as a mean over polarisations. The first transition at that point whose mean Kane energy is 1 eV or more lies 0.82 eV higher.", "The polarisations' onsets lie close together: their spread, from where one reaches 1 per μm to where all do, is 0.08 eV.", "Up to 9 eV, the mean ε₂, smoothed, has a peak of 12 at 4.5 eV.", "The mean index rises by 0.5809 from 656 to 486 nm, for an Abbe number of 4.1, which doesn't count, since the crystal absorbs at or near those wavelengths.", "Sunlight (AM1.5G) offers 17.1 mA/cm² above the band gap of 1.90 eV, of which a film 500 nm thick on a mirror, with no reflection at its front, absorbs 10.8 by direct transitions. With only the radiative loss of a perfect absorber with that gap, a film's efficiency would be 15.8%.", "Spin–orbit coupling, which is left out, narrows the band gap by an estimated 0.13 eV, and may move the onsets by as much. The absorption at 589 nm could then be much stronger.", "The remaining notes are on the crystal's structure and ground state.", "The ground state's band edges weren't searched for again with spin–orbit coupling, so its gap with that may be too wide.", "Without a U, the gap in r²SCAN of a compound with moments on an open d shell can be several times too narrow."]}, "run_times": {"this_property": ["HSE06 single point with band energies (40 atoms, 10 k-points, bands at 9 k-points, spin-polarised): 3.1 min on 32 vCPUs (AMD EPYC).", "r²SCAN single point with independent-particle optics, 2 runs (40 atoms, 60 k-points, spin-polarised): 2.8 min (1 k-point for the optics, 104 empty bands) and 2.1 h (197 empty bands) on 16 vCPUs (AMD EPYC).", "Together these used 37 vCPU-hours."]}}